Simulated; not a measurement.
{"formula": "C15H10BrClO2S", "space_group": "P-1", "property": "electric field gradients and quadrupole couplings", "method": {"name": "r²SCAN+rVV10", "program": "dft", "known_error": "In our tests on 74 crystals, 83 quadrupole couplings of various elements lay typically 10% from the measured ones, and within 25% four times in five, though small ones can be far off."}, "notes": ["The gradients are for atoms at rest. Vzz is the tensor's principal value of largest size. A coupling is the size of eQVzz/h, for the isotope's tabulated quadrupole moment Q (Stone, IAEA, INDC(NDS)-0833, 2021). A site's number counts its element's sites in the structure's order.", "Our tests had no ²H. Where water or a CH₃, NH₃ or NH₄ group turns, a measured coupling is an average, and can be far smaller.", "The remaining notes are on the crystal's structure and ground state.", "In a crystal of molecules, the gap in r²SCAN+rVV10 was typically 35 to 45% narrower than by G₀W₀ in our tests."], "structure": {"cell": {"a": 6.356, "b": 9.67, "c": 11.663, "alpha": 99.69, "beta": 91.28, "gamma": 104.35}, "sites": [["C", "2i", 0.0159, 0.4392, 0.2924], ["C", "2i", 0.0513, 0.9789, 0.8322], ["C", "2i", 0.0737, 0.2321, 0.8894], ["C", "2i", 0.1434, 0.7969, 0.0854], ["C", "2i", 0.1728, 0.122, 0.8483], ["C", "2i", 0.1678, 0.0507, 0.1451], ["C", "2i", 0.1699, 0.3771, 0.3496], ["C", "2i", 0.2651, 0.9407, 0.1032], ["C", "2i", 0.3032, 0.2923, 0.3061], ["C", "2i", 0.3399, 0.3362, 0.5014], ["C", "2i", 0.3525, 0.8072, 0.4673], ["C", "2i", 0.4072, 0.3367, 0.6146], ["C", "2i", 0.418, 0.2642, 0.4037], ["C", "2i", 0.4238, 0.8097, 0.5811], ["C", "2i", 0.4355, 0.7373, 0.3705], ["H", "2i", 0.032, 0.5513, 0.3347], ["H", "2i", 0.0469, 0.4354, 0.2006], ["H", "2i", 0.1284, 0.8916, 0.8043], ["H", "2i", 0.1527, 0.6214, 0.703], ["H", "2i", 0.2164, 0.7104, 0.0495], ["H", "2i", 0.3431, 0.1479, 0.8303], ["H", "2i", 0.3422, 0.3922, 0.6884], ["H", "2i", 0.3594, 0.8672, 0.654], ["H", "2i", 0.3726, 0.7394, 0.2839], ["H", "2i", 0.4341, 0.9675, 0.0825], ["O", "2i", 0.1885, 0.4036, 0.4683], ["O", "2i", 0.4501, 0.766, 0.8664], ["S", "2i", 0.3198, 0.2365, 0.1563], ["Br", "2i", 0.246, 0.4266, 0.9162], ["Cl", "2i", 0.1493, 0.8924, 0.4432]], "relaxed_in": "r²SCAN+rVV10", "starting_structure": "a measured one from the Crystallography Open Database"}, "values": {"sites": {"C1": {"Vzz_1e21_V_per_m2": 1.16, "asymmetry": 0.17}, "C2": {"Vzz_1e21_V_per_m2": 2.82, "asymmetry": 0.07}, "C3": {"Vzz_1e21_V_per_m2": -3.44, "asymmetry": 0.54}, "C4": {"Vzz_1e21_V_per_m2": 2.63, "asymmetry": 0.2}, "C5": {"Vzz_1e21_V_per_m2": 2.47, "asymmetry": 0.19}, "C6": {"Vzz_1e21_V_per_m2": -2.21, "asymmetry": 0.61}, "C7": {"Vzz_1e21_V_per_m2": -3.76, "asymmetry": 0.25}, "C8": {"Vzz_1e21_V_per_m2": 2.96, "asymmetry": 0.16}, "C9": {"Vzz_1e21_V_per_m2": 1.18, "asymmetry": 0.53}, "C10": {"Vzz_1e21_V_per_m2": -3.38, "asymmetry": 0.77}, "C11": {"Vzz_1e21_V_per_m2": -3.24, "asymmetry": 0.8}, "C12": {"Vzz_1e21_V_per_m2": 2.45, "asymmetry": 0.16}, "C13": {"Vzz_1e21_V_per_m2": 1.92, "asymmetry": 0.58}, "C14": {"Vzz_1e21_V_per_m2": 1.86, "asymmetry": 0.16}, "C15": {"Vzz_1e21_V_per_m2": 2.03, "asymmetry": 0.25}, "H1": {"Vzz_1e21_V_per_m2": 2.78, "asymmetry": 0.04, "isotope": "2H", "quadrupole_coupling_size_MHz": 0.192, "highest_NQR_line_MHz": 0.146}, "H2": {"Vzz_1e21_V_per_m2": 2.78, "asymmetry": 0.04, "isotope": "2H", "quadrupole_coupling_size_MHz": 0.192, "highest_NQR_line_MHz": 0.146}, "H3": {"Vzz_1e21_V_per_m2": 2.8, "asymmetry": 0.08, "isotope": "2H", "quadrupole_coupling_size_MHz": 0.194, "highest_NQR_line_MHz": 0.149}, "H4": {"Vzz_1e21_V_per_m2": 2.73, "asymmetry": 0.05, "isotope": "2H", "quadrupole_coupling_size_MHz": 0.188, "highest_NQR_line_MHz": 0.143}, "H5": {"Vzz_1e21_V_per_m2": 2.86, "asymmetry": 0.06, "isotope": "2H", "quadrupole_coupling_size_MHz": 0.198, "highest_NQR_line_MHz": 0.151}, "H6": {"Vzz_1e21_V_per_m2": 2.91, "asymmetry": 0.07, "isotope": "2H", "quadrupole_coupling_size_MHz": 0.201, "highest_NQR_line_MHz": 0.154}, "H7": {"Vzz_1e21_V_per_m2": 2.87, "asymmetry": 0.06, "isotope": "2H", "quadrupole_coupling_size_MHz": 0.198, "highest_NQR_line_MHz": 0.152}, "H8": {"Vzz_1e21_V_per_m2": 2.94, "asymmetry": 0.06, "isotope": "2H", "quadrupole_coupling_size_MHz": 0.203, "highest_NQR_line_MHz": 0.156}, "H9": {"Vzz_1e21_V_per_m2": 2.89, "asymmetry": 0.07, "isotope": "2H", "quadrupole_coupling_size_MHz": 0.2, "highest_NQR_line_MHz": 0.153}, "H10": {"Vzz_1e21_V_per_m2": 2.86, "asymmetry": 0.04, "isotope": "2H", "quadrupole_coupling_size_MHz": 0.198, "highest_NQR_line_MHz": 0.15}, "O1": {"Vzz_1e21_V_per_m2": 14.2, "asymmetry": 0.31, "isotope": "17O", "quadrupole_coupling_size_MHz": 8.81, "highest_NQR_line_MHz": 2.6}, "O2": {"Vzz_1e21_V_per_m2": 16.4, "asymmetry": 0.25, "isotope": "17O", "quadrupole_coupling_size_MHz": 10.2, "highest_NQR_line_MHz": 3.01}, "S": {"Vzz_1e21_V_per_m2": -19.7, "asymmetry": 0.16, "isotope": "33S", "quadrupole_coupling_size_MHz": 33.1, "highest_NQR_line_MHz": 16.6}, "Br": {"Vzz_1e21_V_per_m2": 74.2, "asymmetry": 0.08, "isotope": "79Br", "quadrupole_coupling_size_MHz": 554, "highest_NQR_line_MHz": 277}, "Cl": {"Vzz_1e21_V_per_m2": 35.4, "asymmetry": 0.07, "Vzz_axis": "towards a neighbouring C", "isotope": "35Cl", "quadrupole_coupling_size_MHz": 70.0, "highest_NQR_line_MHz": 35.0}}}, "ground_state": {"method": "r²SCAN+rVV10", "program": "dft", "energy_above_hull_meV_per_atom": 270, "magnetic_order": "none"}, "notes_on_the_results": {"notes": ["By Löwdin's projections, Cl's p orbital along the axis of Vzz holds 1.27 electrons, and the two across it 1.94 each on average. These counts move charge from anions to cations, so they compare only between sites with like neighbours, and to about 0.03 electron. In our tests such counts followed large changes of a gradient, but not always those of about 10%."]}, "run_times": {"this_property": ["r²SCAN+rVV10 single point with electric field gradients (60 atoms, 72 k-points): 45 s on 16 vCPUs (Intel Xeon).", "r²SCAN+rVV10 single point (60 atoms, 72 k-points): 51 s on 16 vCPUs (Intel Xeon).", "Together these used 26 vCPU-minutes."]}}